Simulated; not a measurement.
{"formula": "Na2PaHfSe4", "space_group": "P2/m", "property": "altermagnetism and spin splitting", "method": {"name": "r²SCAN", "program": "dft", "known_error": "Its classing of a given order agreed with a second analysis for all 137 antiferromagnets in our tests, so it is as sure as the calculated order and structure."}, "notes": ["The values leave out spin–orbit coupling.", "The remaining notes are on the crystal's structure and ground state.", "Few compounds of Pa have been made, so a missing competing phase is likelier than usual.", "A partly filled 5f shell has several states in r²SCAN, and a calculation can end in one that is up to 0.1 eV per atom above the lowest, with another gap and another ranking of the magnetic orders. In our tests, r²SCAN's volumes for metals with moments on uranium, plutonium or americium ran from 6% too small to 15% too large.", "DFT can miss strong correlation in the 5f bands of protactinium, so the real states at the Fermi level may be quite different.", "r²SCAN can give a metal moments that are too large, or that the real one lacks, and can choose the wrong order."], "caution": "The crystal's structure or ground state is in some doubt; see the notes after the results.", "structure": {"cell": {"a": 6.852, "b": 3.91, "c": 7.494, "beta": 107.14}, "sites": [["Na", "1a", 0, 0, 0], ["Na", "1e", 0.5, 0.5, 0], ["Pa", "1f", 0, 0.5, 0.5], ["Hf", "1g", 0.5, 0, 0.5], ["Se", "2m", 0.2627, 0, 0.7395], ["Se", "2n", 0.2737, 0.5, 0.2741]], "relaxed_in": "r²SCAN", "starting_structure": "a calculated one from the Alexandria database"}, "values": {"is_altermagnet": false, "largest_spin_moment_within_a_sphere_μB": 1.2}, "ground_state": {"method": "r²SCAN", "program": "dft", "energy_above_hull_meV_per_atom": 70, "magnetic_order": "antiferromagnetic", "kind_of_order_is_decided_in_this_method": false}, "notes_on_the_results": {"notes": ["In the calculated order, spins are parallel out to 6.85 Å, and opposed in all of the Pa–Pa pairs at 7.49 Å and in none at 7.82 Å. The real crystal's pattern can be another.", "It isn't an altermagnet, since a translation takes one spin's atoms to the other's, which makes the two spins' bands the same at every k-point. None of the orders that were searched is one.", "The remaining notes are on the crystal's structure and ground state.", "The moments on protactinium are the spins alone, without the orbital moment, which opposes the spin and is usually as large or larger. The real moments on protactinium, and their order, may be quite different, and in many such metals they vanish.", "The magnetic order is undecided, since the lowest states are too close to rank with confidence."]}}